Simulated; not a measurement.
{"title": "First ligand exchange, on Si₀.₅Ge₀.₅(100), with OH on each dimer's Si and H on its Ge, on alternate sides of the row: MoO₂Cl₂ binds at O–H and loses Cl as HCl", "sort": "first ligand exchange", "process": "Steps of this sort occur in a precursor's half-cycle of atomic layer deposition. These molecules and this surface are one of many combinations that were calculated for comparison, and need not be a working process.", "equation": "O–H* + MoO₂Cl₂ → O–MoO₂Cl* + HCl", "notation": "A star marks what is bound to the surface.", "surface": "Si₀.₅Ge₀.₅(100), with OH on each dimer's Si and H on its Ge, on alternate sides of the row", "molecules": ["MoO₂Cl₂, dichlorodioxomolybdenum", "HCl, hydrogen chloride"], "series": [{"series": "on several surfaces: MoO₂Cl₂ binds at X–H and loses Cl as HCl", "what_changes": "the surface", "here": "Si₀.₅Ge₀.₅(100), with OH on each dimer's Si and H on its Ge, on alternate sides of the row"}], "method": {"slab": "The slab was cut from the bulk crystal, with 7 atomic layers and an H-capped back. The lowest 2 layers and their H are held. The best arrangements from annealing with the learned potential PET-MAD-S were at most 0.01 eV lower in DFT. The cell has r²SCAN+rVV10's own lattice constants. The alloy is one random arrangement, with each layer half Ge and every dimer Si–Ge, whereas Ge gathers at a real face. For this record DFT relaxed all but the 32 held atoms of the slab's 84 (Ge₂₈Si₂₈H₂₄O₄), in a periodic cell of 11.07 by 11.07 Å at 90° (1.22 nm²) that is 27.5 Å high.", "dft": "Plane-wave PAW DFT in our DFT code, with a cutoff of 540 eV (around which the plane waves fade out), a 2×2 mesh of k-points shifted from Γ by 0.5 and 0.5 of a step, Gaussian smearing of 0.01 eV and a dipole correction. Each gas is one molecule in a box, at the same cutoff. Structures were converged on r²SCAN+rVV10's own forces, to 0.03 eV/Å unless a doubt says otherwise, by our optimiser, in which a learned potential only chooses the next point. Each energy is then a single point with a search for lower electronic states, magnetic ones included. The values in HSE06-D3(BJ), rev-vdW-DF2 and RPBE are such single points on r²SCAN+rVV10's structures, and not those methods' own minima or saddles. RPBE has no dispersion term, so can put a state that dispersion binds, as it does a large adsorbed molecule, far too high.", "search": "Paths were searched with the potential PET-MAD (PET-MAD-S 1.6, learned from r²SCAN without spin), with D3(BJ) added. From 2 choices of reacting atoms it relaxed 224 poses with the bonds half made, tried to climb from 32 of them to saddles, and drove the bonds from 20 other starts, and found 52 paths, repeats included. A second learned potential made 181 further searches for saddles and relaxed 200 poses of the adsorbed gas. 10 of the lowest paths were then tried in DFT. The record gives one that runs downhill from the gas if there is one, and otherwise the lowest, preferring those without side reactions. Each saddle has a negative curvature in DFT, and was followed down on both sides. A lower path, or another reaction altogether, may exist. Any barrier between the gas and the path's start wasn't searched for in DFT.", "clusters": "A value “on a cluster” is the slab's in HSE06-D3(BJ), plus the named method's less HSE06-D3(BJ)'s on H4Cl2MoO3Si, which is cut from each structure around the reacting atoms, with H on its 3 cut bonds. A gas is its own cluster. Those runs are our DFT code's, all-electron and scalar-relativistic, with the functionals in x2c-TZVPPall with added diffuse functions, and with no counterpoise correction. CCSD(T) is on restricted Hartree–Fock orbitals, with a frozen core and frozen natural orbitals, in x2c-TZVPPall, and MP2 adds the step to x2c-QZVPPall with diffuse functions, without extrapolating. Whatever the cluster leaves out, such as most of a molecule's binding by dispersion, stays the hybrid's. As a test of the cut, the change from r²SCAN+rVV10 to HSE06-D3(BJ) in the barrier differs by 0.00 eV between cluster and slab, or 0% of that value.", "zero_point_terms": "They are harmonic, from the vibrations of 8 atoms at and around the reacting bonds, with all the others held. Each is for r²SCAN+rVV10's own states, and needn't suit a method whose value is between others.", "warnings": "The optimiser's points go through the program's interface for dynamics, which can warn of a trajectory's energy whenever the search jumps to an unrelated structure. A real change of electronic state at a given structure shows against its single point, and is then listed as a doubt."}, "known_errors": ["This sort of step missed our check against measurements. Against 4 measured apparent activation energies, of silanes with silica's OH and of water with Al–CH₃, with zero-point terms added, r²SCAN+rVV10 was off by 0.27 eV on average (31% of their mean size), and too low in 2. On the same structures the error was 0.26 eV (30%) in HSE06-D3(BJ), 0.28 eV (33%) in rev-vdW-DF2, 0.48 eV (56%) in RPBE. Of 5 differences over 0.3 eV between those cases, r²SCAN+rVV10 had the right sign in 3, and was off by 0.45 eV (55%) on average. One reference was measured in supercritical CO₂, and one is our slope through two measured rates. No barrier of a metal precursor, or on a nitride, was checked. As a rough test of energies, one molecule's ligand exchanges in r²SCAN+rVV10 released this share of a whole cycle's measured heat, which includes the film's condensation: 72% for Al₂O₃.", "In 97 random steps of this kind, searched with one potential, a second search with twice the tries found a path more than 0.1 eV lower, or one with no barrier, in 16, where barriers averaged 0.9 eV. Three slower ones hadn't ended, and neither search can find a mechanism that wasn't among its routes.", "On our structures, mostly of non-metals, VASP's single points repeated 133 of r²SCAN+rVV10's barriers to 0.008 eV on average (1% of their mean size), and 159 reaction energies to 0.012 eV (1%). A finer k-mesh moved such values by under 0.01 eV on average (under 1%), and by 0.17 eV at most.", "Energies are electronic ones, extrapolated to no smearing, with no zero-point, thermal or entropy terms and no spin–orbit coupling. They hold for this slab and coverage, and the slab's size wasn't varied for this case."], "reacting_bonds": {"site_and_mechanism": "at an OH bonded to one Si, with that group's own hydrogen", "bonds_to_form": ["H80–Cl88", "Mo85–O79"], "bonds_to_break": ["O79–H80"], "bonds_free_to_break_or_stay": ["Mo85–Cl88"]}, "outcome": "One saddle was found on the path.", "values": [{"quantity": "barrier", "definition": "The energy of the saddle less that of the path's start.", "eV": {"r²SCAN+rVV10": 0.66, "CCSD(T) on a cluster": 0.74, "HSE06-D3(BJ)": 0.68, "rev-vdW-DF2": 0.59, "RPBE": 0.58, "ωB97M-V on a cluster": 0.78}, "agreement": "The slab's 3 methods with dispersion span 0.09 eV, or 14% of r²SCAN+rVV10's value.", "zero_point_term_to_add_eV": {"r²SCAN+rVV10": -0.15}}, {"quantity": "saddle's energy from the gas", "definition": "The energy of the saddle less that of the reactants apart. It's negative where the saddle lies below the gas's level.", "eV": {"r²SCAN+rVV10": -0.23, "CCSD(T) on a cluster": null, "HSE06-D3(BJ)": -0.32, "rev-vdW-DF2": -0.16, "RPBE": 0.8, "ωB97M-V on a cluster": -0.26}, "agreement": "The slab's 3 methods with dispersion agree on the sign, and span 0.16 eV, or 70% of r²SCAN+rVV10's value. RPBE, without dispersion, has the opposite sign to r²SCAN+rVV10.", "zero_point_term_to_add_eV": {"r²SCAN+rVV10": -0.11}}, {"quantity": "reverse barrier", "definition": "The energy of the saddle less that of the path's end.", "eV": {"r²SCAN+rVV10": 0.64, "CCSD(T) on a cluster": 0.75, "HSE06-D3(BJ)": 0.73, "rev-vdW-DF2": 0.67, "RPBE": 0.79, "ωB97M-V on a cluster": 0.8}, "agreement": "The slab's 3 methods with dispersion span 0.09 eV, or 14% of r²SCAN+rVV10's value.", "zero_point_term_to_add_eV": {"r²SCAN+rVV10": -0.06}}, {"quantity": "largest rise", "definition": "Each method's own largest rise from one state to a later one, between the reactants and the products, among the states that it calculated. In r²SCAN+rVV10 it's from the path's start to the saddle.", "eV": {"r²SCAN+rVV10": 0.66, "CCSD(T) on a cluster": 0.74, "HSE06-D3(BJ)": 0.68, "rev-vdW-DF2": 0.59, "RPBE": 0.8, "ωB97M-V on a cluster": 0.78}, "agreement": "The slab's 3 methods with dispersion span 0.09 eV, or 14% of r²SCAN+rVV10's value.", "zero_point_term_to_add_eV": {"r²SCAN+rVV10": -0.15}}, {"quantity": "adsorption energy", "definition": "The energy of the path's start less that of the reactants apart. It's negative where the gas binds, before it reacts. Only places near the reacting sites were searched.", "eV": {"r²SCAN+rVV10": -0.89, "CCSD(T) on a cluster": null, "HSE06-D3(BJ)": -1.0, "rev-vdW-DF2": -0.75, "RPBE": 0.22, "ωB97M-V on a cluster": -1.04}, "agreement": "The slab's 3 methods with dispersion agree on the sign, and span 0.25 eV, or 28% of r²SCAN+rVV10's value. RPBE, without dispersion, has the opposite sign to r²SCAN+rVV10.", "zero_point_term_to_add_eV": {"r²SCAN+rVV10": 0.03}}, {"quantity": "reaction energy", "definition": "The energy of the products apart less that of the reactants apart. It's negative where the step releases energy. The surface after was relaxed from this path's end, and may not be in its lowest form.", "eV": {"r²SCAN+rVV10": -0.46, "CCSD(T) on a cluster": null, "HSE06-D3(BJ)": -0.61, "rev-vdW-DF2": -0.45, "RPBE": 0.07, "ωB97M-V on a cluster": -0.64}, "agreement": "The slab's 3 methods with dispersion agree on the sign, and span 0.16 eV, or 35% of r²SCAN+rVV10's value. RPBE, without dispersion, has the opposite sign to r²SCAN+rVV10.", "zero_point_term_to_add_eV": {"r²SCAN+rVV10": -0.11}}, {"quantity": "reaction energy before anything leaves", "definition": "The energy of the path's end less that of the reactants apart.", "eV": {"r²SCAN+rVV10": -0.87, "CCSD(T) on a cluster": null, "HSE06-D3(BJ)": -1.05, "rev-vdW-DF2": -0.83, "RPBE": 0.01, "ωB97M-V on a cluster": -1.06}, "agreement": "The slab's 3 methods with dispersion agree on the sign, and span 0.22 eV, or 25% of r²SCAN+rVV10's value.", "zero_point_term_to_add_eV": {"r²SCAN+rVV10": -0.05}}, {"quantity": "desorption energy of what leaves", "definition": "The energy of the products apart less that of the path's end. It includes the surface's relaxation afterwards, and no barrier to it was searched for.", "eV": {"r²SCAN+rVV10": 0.41, "CCSD(T) on a cluster": null, "HSE06-D3(BJ)": 0.44, "rev-vdW-DF2": 0.38, "RPBE": 0.06, "ωB97M-V on a cluster": 0.42}, "agreement": "The slab's 3 methods with dispersion agree on the sign, and span 0.06 eV, or 15% of r²SCAN+rVV10's value. RPBE, without dispersion, has the same sign as r²SCAN+rVV10.", "zero_point_term_to_add_eV": {"r²SCAN+rVV10": -0.05}}], "rate_constants": {"about": "log₁₀ of rates in s⁻¹ over one saddle at one site, by harmonic transition-state theory. Each takes its method's energies, and r²SCAN+rVV10's quantum vibrations of the atoms that the zero-point terms cover, with those under 50 cm⁻¹ raised to that. The spread is that of the methods with dispersion. It isn't the whole error, since tunnelling, other paths, anharmonic motion and the other atoms' entropy are left out. None is given where a barrier is too low for the theory, or from a molecule that the method binds by under 3kT. They haven't been checked against measurements, and aren't rates of growth or etching.", "tables": [{"of": "From the gas over the saddle. It's for a free site and an ideal gas at 1 Torr, and holds while adsorbed molecules mostly desorb again. None is given where they would mostly fill the site.", "rates": [{"celsius": 100, "log10_per_second": {"r²SCAN+rVV10": 4.2, "HSE06-D3(BJ)": null, "rev-vdW-DF2": 3.2, "RPBE": -9.7, "ωB97M-V on a cluster": null}}, {"celsius": 200, "log10_per_second": {"r²SCAN+rVV10": 3.4, "HSE06-D3(BJ)": 4.3, "rev-vdW-DF2": 2.6, "RPBE": -7.6, "ωB97M-V on a cluster": 3.6}, "spread_in_decades": 1.7}, {"celsius": 300, "log10_per_second": {"r²SCAN+rVV10": 2.8, "HSE06-D3(BJ)": 3.6, "rev-vdW-DF2": 2.2, "RPBE": -6.2, "ωB97M-V on a cluster": 3.1}, "spread_in_decades": 1.4}, {"celsius": 400, "log10_per_second": {"r²SCAN+rVV10": 2.5, "HSE06-D3(BJ)": 3.1, "rev-vdW-DF2": 1.9, "RPBE": -5.2, "ωB97M-V on a cluster": 2.7}, "spread_in_decades": 1.2}]}, {"of": "From the path's start over the saddle. The molecule can desorb instead, so this doesn't rank gases by how readily they react.", "rates": [{"celsius": 100, "log10_per_second": {"r²SCAN+rVV10": 5.7, "CCSD(T) on a cluster": null, "HSE06-D3(BJ)": 5.3, "rev-vdW-DF2": 6.6, "RPBE": null, "ωB97M-V on a cluster": 4.0}}, {"celsius": 200, "log10_per_second": {"r²SCAN+rVV10": 7.1, "CCSD(T) on a cluster": null, "HSE06-D3(BJ)": 6.8, "rev-vdW-DF2": 7.8, "RPBE": null, "ωB97M-V on a cluster": 5.8}}, {"celsius": 300, "log10_per_second": {"r²SCAN+rVV10": 8.1, "CCSD(T) on a cluster": null, "HSE06-D3(BJ)": 7.9, "rev-vdW-DF2": 8.7, "RPBE": null, "ωB97M-V on a cluster": 7.0}}, {"celsius": 400, "log10_per_second": {"r²SCAN+rVV10": 8.8, "CCSD(T) on a cluster": null, "HSE06-D3(BJ)": 8.6, "rev-vdW-DF2": 9.3, "RPBE": null, "ωB97M-V on a cluster": 7.9}}]}, {"of": "Backwards from the path's end over the saddle. The molecule can desorb instead, so this doesn't rank gases by how readily they react.", "rates": [{"celsius": 100, "log10_per_second": {"r²SCAN+rVV10": 4.2, "CCSD(T) on a cluster": null, "HSE06-D3(BJ)": 2.9, "rev-vdW-DF2": 3.7, "RPBE": null, "ωB97M-V on a cluster": 2.0}}, {"celsius": 200, "log10_per_second": {"r²SCAN+rVV10": 5.8, "CCSD(T) on a cluster": null, "HSE06-D3(BJ)": 4.8, "rev-vdW-DF2": 5.5, "RPBE": null, "ωB97M-V on a cluster": 4.1}}, {"celsius": 300, "log10_per_second": {"r²SCAN+rVV10": 6.9, "CCSD(T) on a cluster": null, "HSE06-D3(BJ)": 6.1, "rev-vdW-DF2": 6.6, "RPBE": null, "ωB97M-V on a cluster": 5.5}}, {"celsius": 400, "log10_per_second": {"r²SCAN+rVV10": 7.7, "CCSD(T) on a cluster": null, "HSE06-D3(BJ)": 7.0, "rev-vdW-DF2": 7.4, "RPBE": null, "ωB97M-V on a cluster": 6.4}}]}]}, "notes": ["A separate search over sites and conformers found no product of this equation alone that lies more than 0.05 eV below this path's.", "CCSD(T) on a cluster gave no energy for the arriving gas and the surface after the step. Its T₁ diagnostic of 0.025 is too large for one reference to be trusted."], "states": {"about": "All of these are r²SCAN+rVV10's, unless a key names another method. An atom's number is its place in the cell, and a bonded neighbour is any atom within about 1.3 times the sum of the covalent radii, which at a saddle can be a mere contact. Energies count from the surface before the step, with any arriving gas far away. An imaginary wavenumber is from DFT's curvature along a direction that the optimiser's model gave, so its size is a lower limit. Stiff vibrations are the harmonic ones above 1300 cm⁻¹, of the atoms around the reacting bonds alone. Bader's charges are left out where their basins were doubtful, and on a slab with covalent bonds between like atoms, where their signs can mislead. Löwdin's are on another scale, and are too positive by the electrons that their orbitals miss, as their mean shows. A slab's gap and edges are those of the whole thin slab at its k-points, surface states and underside included, so they aren't the material's own. Those points omit Γ, so they can overstate even the slab's gap, and serve only to compare states. Where a molecule has no bound empty level, its LUMO is a state of its box. The dipole is the whole cell's, and is positive where its positive end is on top.", "in_order": [{"state": "the surface before the step", "is": "a minimum", "lengths_Å": {"O79–H80": 0.96}, "stiff_vibrations_per_cm": [3835], "bonded_neighbours_Å": {"O79": "H80 0.96, Si53 1.66", "H80": "O79 0.96"}, "loewdin_charges_e": {"O79": -0.74, "H80": 0.43, "mean of all atoms": 0.04}, "gap_eV": {"r²SCAN+rVV10": 1.48, "HSE06-D3(BJ)": 1.89}, "band_edges_from_the_vacuum_eV": {"r²SCAN+rVV10": {"highest_filled": -4.72, "lowest_empty": -3.24}, "HSE06-D3(BJ)": {"highest_filled": -4.98, "lowest_empty": -3.09}}, "dipole_e_Å": 0.23}, {"state": "the arriving gas", "is": "a molecule of MoO₂Cl₂", "lengths_Å": {"Mo85–Cl88": 2.25}, "bonded_neighbours_Å": {"Mo85": "O86 1.68, O87 1.68, Cl89 2.25, Cl88 2.25", "Cl88": "Mo85 2.25"}, "loewdin_charges_e": {"Mo85": 1.56, "Cl88": -0.27, "mean of all atoms": 0.04}, "homo_lumo_gap_eV": {"r²SCAN+rVV10": 4.18, "HSE06-D3(BJ)": 5.28}}, {"state": "the path's start", "is": "a minimum", "energy_eV": -0.89, "lengths_Å": {"H80–Cl88": 2.43, "Mo85–O79": 2.23, "O79–H80": 0.97, "Mo85–Cl88": 2.33}, "stiff_vibrations_per_cm": [3729], "bonded_neighbours_Å": {"O79": "H80 0.97, Si53 1.73, Mo85 2.23", "H80": "O79 0.97", "Mo85": "O86 1.70, O87 1.70, O79 2.23, Cl89 2.27, Cl88 2.33", "Cl88": "Mo85 2.33"}, "loewdin_charges_e": {"O79": -0.7, "H80": 0.43, "Mo85": 1.59, "Cl88": -0.35, "mean of all atoms": 0.04}, "gap_eV": {"r²SCAN+rVV10": 0.37, "HSE06-D3(BJ)": 0.9}, "dipole_e_Å": -0.16}, {"state": "the saddle", "is": "a saddle", "energy_eV": -0.23, "lengths_Å": {"H80–Cl88": 1.48, "Mo85–O79": 1.97, "O79–H80": 1.28, "Mo85–Cl88": 2.75}, "angles_deg": {"O79–H80–Cl88": 145, "Mo85–Cl88–H80": 59, "H80–O79–Mo85": 90, "Cl88–Mo85–O79": 65}, "imaginary_wavenumber_per_cm": 623, "stiff_vibrations_per_cm": [1409], "bonded_neighbours_Å": {"O79": "Si53 1.71, Mo85 1.97", "H80": "Cl88 1.48", "Mo85": "O87 1.69, O86 1.69, O79 1.97, Cl89 2.26, Cl88 2.75", "Cl88": "H80 1.48, Mo85 2.75"}, "loewdin_charges_e": {"O79": -0.7, "H80": 0.29, "Mo85": 1.64, "Cl88": -0.31, "mean of all atoms": 0.04}, "gap_eV": {"r²SCAN+rVV10": 0.77, "HSE06-D3(BJ)": 1.33}, "dipole_e_Å": -0.17}, {"state": "the path's end", "is": "a minimum", "energy_eV": -0.87, "lengths_Å": {"H80–Cl88": 1.31, "Mo85–O79": 1.83, "O79–H80": 4.28, "Mo85–Cl88": 4.22}, "stiff_vibrations_per_cm": [2476], "bonded_neighbours_Å": {"O79": "Si53 1.68, Mo85 1.83", "H80": "Cl88 1.31", "Mo85": "O87 1.70, O86 1.70, O79 1.83, Cl89 2.25", "Cl88": "H80 1.31"}, "loewdin_charges_e": {"O79": -0.67, "H80": 0.27, "Mo85": 1.69, "Cl88": -0.26, "mean of all atoms": 0.04}, "gap_eV": {"r²SCAN+rVV10": 1.12, "HSE06-D3(BJ)": 1.61}, "dipole_e_Å": -0.19}, {"state": "the surface after the step", "is": "a minimum", "lengths_Å": {"Mo85–O79": 1.83}, "bonded_neighbours_Å": {"O79": "Si53 1.69, Mo85 1.83", "Mo85": "O86 1.70, O87 1.70, O79 1.83, Cl89 2.25"}, "loewdin_charges_e": {"O79": -0.68, "Mo85": 1.68, "mean of all atoms": 0.04}, "gap_eV": {"r²SCAN+rVV10": 1.01, "HSE06-D3(BJ)": 1.49}, "band_edges_from_the_vacuum_eV": {"r²SCAN+rVV10": {"highest_filled": -5.08, "lowest_empty": -4.07}, "HSE06-D3(BJ)": {"highest_filled": -5.3, "lowest_empty": -3.81}}, "dipole_e_Å": -0.02}, {"state": "the leaving gas", "is": "a molecule of HCl", "lengths_Å": {"H80–Cl88": 1.28}, "stiff_vibrations_per_cm": [2971], "bonded_neighbours_Å": {"H80": "Cl88 1.28", "Cl88": "H80 1.28"}, "loewdin_charges_e": {"H80": 0.28, "Cl88": -0.19, "mean of all atoms": 0.05}, "homo_lumo_gap_eV": {"r²SCAN+rVV10": 7.77, "HSE06-D3(BJ)": 8.29}}]}, "structures": {"about": "Positions in Å of the reacting groups and the atoms that hold them, with the vacuum along +z. The slab is periodic in its plane, so two bonded atoms may be printed a cell apart. The minima and saddles are r²SCAN+rVV10's.", "the path's start": "Si53 10.48 6.10 15.06; O79 10.75 5.76 16.73; H80 10.14 6.17 17.36; Mo85 12.17 4.38 17.78; O86 13.34 5.15 16.82; O87 11.44 3.13 16.89; Cl88 11.00 5.42 19.51; Cl89 13.45 3.26 19.27", "the saddle": "Si53 10.48 6.11 15.06; O79 10.76 5.74 16.70; H80 9.87 5.58 17.62; Mo85 11.99 4.55 17.68; O86 13.36 4.98 16.79; O87 11.65 2.95 17.25; Cl88 9.58 4.98 18.94; Cl89 12.80 4.59 19.79", "the path's end": "Si53 10.51 6.09 15.07; O79 10.97 5.66 16.63; H80 6.87 5.56 17.84; Mo85 12.03 4.61 17.70; O86 13.65 4.90 17.30; O87 11.70 2.98 17.36; Cl88 8.00 5.58 18.51; Cl89 11.68 5.05 19.88"}, "run_times": ["search for the step's paths with the learned potential PET-MAD and D3(BJ) (89 atoms): 2,494 s on 16 vCPUs (AMD EPYC).", "first guesses at the step's saddles with the learned potential PET-MAD and D3(BJ) (89 atoms): 206 s on 16 vCPUs (AMD EPYC).", "searches for saddles and their ends with a learned potential, and not DFT, 3 runs (89 atoms): 23 to 128 s each on one shared H100.", "turning groups about their bonds, with no energies: 3 s on 4 vCPUs (AMD EPYC).", "relaxations with a learned potential, and not DFT, 2 runs (87 to 89 atoms): 27 to 51 s each on one shared H100.", "checks of the proposed structures with the learned potential PET-MAD and D3(BJ), 2 runs (89 atoms): 40 to 208 s each on 8 vCPUs (AMD EPYC, Intel Xeon).", "r²SCAN+rVV10 relaxation in our DFT code, with the learned potential PET-MAD choosing the steps, 10 runs (84 to 89 atoms): 69 to 154 s each on 16 vCPUs (AMD EPYC).", "r²SCAN+rVV10 single point in our DFT code, with a search for lower electronic states, 13 runs (84 to 89 atoms): 121 to 275 s each on 16 vCPUs (AMD EPYC, Intel Xeon).", "r²SCAN+rVV10 relaxation of a molecule in our DFT code, with the learned potential PET-MAD choosing the steps, 2 runs (2 to 5 atoms): 17 to 40 s each on 8 vCPUs (AMD EPYC, Intel Xeon).", "r²SCAN+rVV10 single point of a molecule in our DFT code, with a search for lower electronic states, 2 runs (2 to 5 atoms): 25 to 29 s each on 8 vCPUs (AMD EPYC, Intel Xeon).", "r²SCAN+rVV10 search for saddles and their ends in our DFT code, with the learned potential PET-MAD choosing the steps (89 atoms): 1,593 s on 16 vCPUs (AMD EPYC).", "search for the lowest product with the learned potential PET-MAD and D3(BJ) (89 atoms): 573 s on 16 vCPUs (AMD EPYC).", "rev-vdW-DF2 single point of a molecule in our DFT code, with a search for lower electronic states, 2 runs (2 to 5 atoms): 18 s each on 8 vCPUs (AMD EPYC).", "RPBE single point of a molecule in our DFT code, with a search for lower electronic states, 2 runs (2 to 5 atoms): 9 to 11 s each on 8 vCPUs (AMD EPYC).", "HSE06-D3(BJ) single point of a molecule in our DFT code, with a search for lower electronic states, 2 runs (2 to 5 atoms): 17 to 19 s each on 8 vCPUs (AMD EPYC).", "rev-vdW-DF2 single point in our DFT code, with a search for lower electronic states (84 atoms): 106 s on 16 vCPUs (AMD EPYC).", "RPBE single point in our DFT code, with a search for lower electronic states (84 atoms): 85 s on 16 vCPUs (Intel Xeon).", "HSE06-D3(BJ) single point in our DFT code, with a search for lower electronic states (84 atoms): 22 s on one H200.", "rev-vdW-DF2 single points on 4 structures in our DFT code, with a search for lower electronic states (89 atoms): 636 s on 16 vCPUs (AMD EPYC).", "RPBE single points on 4 structures in our DFT code, with a search for lower electronic states (89 atoms): 479 s on 16 vCPUs (AMD EPYC).", "HSE06-D3(BJ) single points on 4 structures in our DFT code, with a search for lower electronic states (89 atoms): 71 s on one H200.", "r²SCAN+rVV10 force constants by finite differences in our DFT code, 5 runs (84 to 89 atoms): 318 to 1,951 s each on 16 vCPUs (AMD EPYC, Intel Xeon).", "r²SCAN+rVV10 force constants by finite differences in our DFT code, 2 runs (2 to 5 atoms): 39 to 70 s each on 8 vCPUs (AMD EPYC).", "single points of a molecule or a capped cluster in HSE06-D3(BJ), ωB97M-V, r²SCAN+rVV10, in a triple-zeta basis, in our DFT code, 7 runs (2 to 11 atoms): 5 to 19 s each on 8 vCPUs (AMD EPYC, Intel Xeon).", "CCSD(T) of a molecule or a capped cluster in a triple-zeta basis, with MP2 in a quadruple-zeta one, in our DFT code, 2 runs (2 to 6 atoms): 5 to 11 s each on 8 vCPUs (AMD EPYC, Intel Xeon).", "CCSD(T) of a molecule or a capped cluster in a triple-zeta basis, with MP2 in a quadruple-zeta one, in our DFT code, 5 runs (5 to 11 atoms): 16 to 92 s each on 16 vCPUs (AMD EPYC)."]}